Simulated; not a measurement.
{"formula": "Ca2(Se2O5)(SeO3)", "space_group": "P-1", "property": "refractive index and optical absorption", "method": {"name": "r²SCAN by independent particles, moved to HSE06's gap, without excitons, local fields, phonons or spin–orbit coupling", "program": "dft", "known_error": "In our tests on 54 crystals with direct gaps over 1.2 eV, it missed the refractive index measured below the gap by 3% on average, while Abbe numbers were about a quarter too high, and absorption near the edge was often only half the measured."}, "notes": ["Local fields, which are strong in a molecule or a molecular ion, would lower the index most along its bonds, and can halve the birefringence.", "The remaining notes are on the crystal's structure and ground state.", "The gap in r²SCAN is typically 20 to 30% too narrow, by our tests."], "structure": {"cell": {"a": 5.521, "b": 8.255, "c": 8.725, "alpha": 92.8, "beta": 95.91, "gamma": 97.33}, "sites": [["Ca", "2i", 0.2079, 0.3392, 0.0381], ["Ca", "2i", 0.258, 0.5442, 0.6525], ["Se", "2i", 0.225, 0.1774, 0.4207], ["Se", "2i", 0.2734, 0.9435, 0.8177], ["Se", "2i", 0.3242, 0.6899, 0.2396], ["O", "2i", 0.0054, 0.0222, 0.3112], ["O", "2i", 0.0484, 0.3147, 0.4782], ["O", "2i", 0.0484, 0.5733, 0.1788], ["O", "2i", 0.1819, 0.7547, 0.8702], ["O", "2i", 0.2486, 0.0731, 0.9628], ["O", "2i", 0.3674, 0.2668, 0.2798], ["O", "2i", 0.4114, 0.6267, 0.4159], ["O", "2i", 0.4903, 0.4178, 0.86]], "relaxed_in": "r²SCAN", "starting_structure": "a calculated one from the Materials Project"}, "values": {"refractive_index_at_long_wavelengths": 1.83, "electronic_permittivity": 3.34, "refractive_index_at_589_nm": 1.86, "refractive_index_at_589_nm_by_polarisation": {"at 35° from b": 1.8, "at 28° from a": 1.83, "at 50° from c": 1.95}, "birefringence_at_long_wavelengths": 0.138, "birefringence_at_589_nm": 0.154, "abbe_number": 35, "onset_of_direct_absorption_at_1_per_μm_eV": 5.04, "onset_above_band_gap_eV": 0.11, "onset_of_direct_absorption_at_10_per_μm_eV": 5.1, "direct_absorption_at_589_nm_per_μm": 0, "efficiency_of_an_ideal_solar_cell_0.5_μm_thick_by_direct_absorption_percent": 0.0}, "ground_state": {"method": "r²SCAN", "program": "dft", "energy_above_hull_meV_per_atom": 0, "magnetic_order": "none"}, "notes_on_the_results": {"notes": ["Every transition is moved up by 1.00 eV, which makes the least direct gap 4.98 eV, as in HSE06. The band gap in HSE06 is 4.92 eV, and without phonons nothing is absorbed between the two.", "The transition across r²SCAN's least direct gap, at Γ, is forbidden or nearly so: its Kane energy 2|p|²/m is under 0.01 eV. The first transition at that point whose mean Kane energy is 1 eV or more lies 0.57 eV higher.", "Some polarisation reaches 1 per μm at 5.02 eV, and at 5.44 eV all of them do, a spread of 0.42 eV. The first polarisation lies at 41° from c and the last at 47° from c, 83° apart.", "Up to 12 eV, the mean ε₂, smoothed, has peaks of 3.2 at 7.4 eV and 4.1 at 11.6 eV.", "The onsets share the error of HSE06's gap. In our tests on crystals other than halides to which it gave 4 to 6 eV, HSE06 missed 14 measured band gaps by 0.4 eV on average, nearly always too narrow, and 28 edges of absorption by as much, either way."]}, "run_times": {"this_property": ["HSE06 single point with band energies (26 atoms, 18 k-points, bands at 2 k-points): 31 s on 16 vCPUs (AMD EPYC).", "r²SCAN single point with independent-particle optics, 2 runs (26 atoms, 45 k-points): 17 s (1 k-point for the optics, 67 empty bands) and 3.5 min (102 empty bands) on 16 vCPUs (AMD EPYC).", "Together these used 69 vCPU-minutes."]}}